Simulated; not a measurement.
{"formula": "Mn2GeSe4", "space_group": "Pnma", "property": "a calculation that gave no result", "of": {"calculation": "magnetocrystalline anisotropy", "settings": {"functional": "r2SCAN", "self-consistent": false}}, "method": {"name": "magnetocrystalline anisotropy, for the crystal as relaxed in r²SCAN", "program": "dft"}, "notes": ["The remaining notes are on the crystal's structure and ground state.", "A non-collinear magnetic order, of which none was calculated, may be lower.", "r²SCAN can choose the wrong magnetic order, or give one to a crystal that really has none."], "caution": "The crystal's structure or ground state is in some doubt; see the notes after the results.", "structure": {"cell": {"a": 13.373, "b": 7.771, "c": 6.324}, "sites": [["Mn", "4a", 0, 0, 0], ["Mn", "4c", 0.2309, 0.25, 0.4962], ["Ge", "4c", 0.4119, 0.25, 0.9121], ["Se", "4c", 0.0732, 0.25, 0.7472], ["Se", "4c", 0.4074, 0.25, 0.2823], ["Se", "8d", 0.1686, 0.5128, 0.2458]], "relaxed_in": "r²SCAN", "starting_structure": "a measured one from the Crystallography Open Database"}, "ground_state": {"method": "r²SCAN", "program": "dft", "energy_above_hull_meV_per_atom": 6, "magnetic_order": "antiferromagnetic"}, "notes_on_the_results": {"notes": ["The anisotropy is not settled, since the spins' response to spin–orbit coupling comes out unstable. An unstable response may be the method's fault, or the calculated collinear order may be no minimum.", "The remaining notes are on the crystal's structure and ground state.", "Without a U, the gap in r²SCAN of a compound with moments on an open d shell can be several times too narrow."]}, "run_times": {"this_calculation": ["r²SCAN single point with force-theorem magnetic anisotropy, stopped by an error, 3 runs (28 atoms, 30 k-points, spin-polarised): 2.8 to 6.4 min each on 16 vCPUs (AMD EPYC), summing to 13 min."]}}